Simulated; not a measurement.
{"formula": "MgFe2CoC", "space_group": "P4/mmm", "property": "plasma frequency and Fermi velocity", "method": {"name": "r²SCAN", "program": "The DFT code and BoltzTraP2 26.3.1", "known_error": "In our tests on 28 metals, its plasma frequencies missed the measured ones by 13% in the median and were mostly too high, most of all in the magnets Fe and FeSn, at 1.7 and 2.6 times the measured."}, "notes": ["BoltzTraP2 interpolated the bands from 2457 irreducible k-points. The sums over the Fermi surface are at 300 K, without spin–orbit coupling, averaged over magnetic domains. The plasma frequency is Drude's, unscreened. All electrons are taken to have one mean free path λ, which isn't calculated. Correlations that make electrons heavier are left out.", "These are the figures of the magnetic order that is given, and can change much with that order.", "The remaining notes are on the crystal's structure and ground state.", "r²SCAN puts the magnetic metals Cr, Fe and Co too low in energy beside many of their compounds, so one that has been made can seem unstable, most of all where that element is among its competing phases.", "r²SCAN can give a metal moments that are too large, or that the real one lacks, and can choose the wrong order."], "caution": "The crystal's structure or ground state is in some doubt; see the notes after the results.", "values": {"plasma_frequency_eV": 2.31, "rms_fermi_velocity_1e5_m_per_s": 2.7, "resistivity_times_mean_free_path_1e-16_ohm_m2": 26.8}, "structure": {"cell": {"a": 3.869, "c": 3.884}, "sites": [["Mg", "1a", 0, 0, 0], ["Fe", "2e", 0, 0.5, 0.5], ["Co", "1c", 0.5, 0.5, 0], ["C", "1d", 0.5, 0.5, 0.5]], "relaxed_in": "r²SCAN", "starting_structure": "a calculated one from the Alexandria database"}, "ground_state": {"method": "r²SCAN", "program": "dft", "energy_above_hull_meV_per_atom": 211, "magnetic_order": "antiferromagnetic", "kind_of_order_is_decided_in_this_method": false}, "notes_on_the_results": {"notes": ["On their own k-mesh, these sums have 0.33 states per eV and atom at the Fermi level.", "The resistivity times λ is 27.0 × 10⁻¹⁶ Ω m² in the ab plane and 26.4 along c, with a harmonic mean of 26.8.", "The remaining notes are on the crystal's structure and ground state.", "In its magnetic order, a distortion strains the crystal by up to 2.0%, which is averaged out in the structure that is given.", "The search for the ground state has two passes, and its times and messages cover both. That descent is used where it ends clearly lower. The competing phases had no such descent, so a magnetic one may have a lower state too, which would raise the crystal against it.", "The filling of the orbitals can lower the symmetry, and so split sites and k-points that would be equivalent. The space group, polarity and names of k-points here are those of the structure with any slight distortion averaged out. To within 0.01 Å, the relaxed atoms themselves have the space group P-1."]}, "run_times": {"this_property": ["r²SCAN single point with band energies, 5 runs (10 atoms, 9×9×9 k-mesh, spin-polarised): from 1.8 min (bands at 434 k-points) to 4.8 min (bands at 320 k-points) on 4 vCPUs (Intel Xeon), summing to 13 min.", "r²SCAN single point with band energies, 4 runs (10 atoms, 9×9×9 k-mesh, spin-polarised): from 37 s to 81 s (both of those: bands at 614 k-points) on 16 vCPUs (Intel Xeon), summing to 4.2 min.", "BoltzTraP2, band interpolation and Boltzmann transport, 3 runs (10 atoms, 8 bands): from 5 s (365 irreducible k-points) to 27 s (2,457 irreducible k-points) on 4 vCPUs, summing to 41 s.", "Together these used 2.1 vCPU-hours."]}}